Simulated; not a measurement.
{"formula": "Rb3Mn2Br4Cl3", "space_group": "Immm", "property": "Bader charges", "method": {"name": "r²SCAN+U+rVV10 (U = 1.7 eV on Mn), with Bader's analysis of the density", "program": "our DFT code", "known_error": "In our tests on over 100 crystals, our DFT code's and VASP's mean charges of an element differed by 0.01 e in the median, and by about 0.3 e at most, in perchlorates, where our DFT code's match a calculation with all the electrons."}, "notes": ["A Bader charge is not an oxidation state: in a salt it's usually smaller, and in an alloy it also counts how the atoms share the space.", "Our own script averages the atoms' charges, and gives any maximum of the density on a bond between two like atoms of a non-metal or metalloid to those atoms.", "The remaining notes are on the crystal's structure and ground state.", "In our tests on five chlorides and bromides, the gap in r²SCAN with a U was up to 1.5 eV too narrow.", "r²SCAN+U+rVV10 can choose the wrong magnetic order, or give one to a crystal that really has none."], "structure": {"cell": {"a": 5.041, "b": 5.319, "c": 26.889}, "sites": [["Rb", "2a", 0, 0, 0], ["Rb", "4i", 0, 0, 0.1796], ["Mn", "4i", 0, 0, 0.4048], ["Br", "4i", 0, 0, 0.3058], ["Br", "4j", 0.5, 0, 0.0912], ["Cl", "2c", 0.5, 0.5, 0], ["Cl", "4j", 0.5, 0, 0.4069]], "relaxed_in": "r²SCAN+U+rVV10 (U = 1.7 eV on Mn)", "starting_structure": "a calculated one from the Alexandria database"}, "values": {"mean_charges_e": {"Rb": 0.87, "Mn": 1.41, "Br": -0.76, "Cl": -0.79}, "mean_basin_volumes_Å3": {"Rb": 28.5, "Mn": 11.5, "Br": 39.4, "Cl": 29.9}}, "ground_state": {"method": "r²SCAN+U+rVV10", "program": "our DFT code", "energy_above_hull_meV_per_atom": 10, "magnetic_order": "antiferromagnetic"}, "run_times": {"this_property": ["Our DFT code, r²SCAN+U+rVV10 single point with Bader charges (24 atoms, 60 k-points, spin-polarised): 77 s on 16 vCPUs (Intel Xeon)."]}}